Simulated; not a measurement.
{"formula": "Sc2Pd3Ga2", "space_group": "C2/m", "property": "electric field gradients and quadrupole couplings", "method": {"name": "r²SCAN", "program": "our DFT code", "known_error": "In our tests on 74 crystals, 83 quadrupole couplings of various elements lay typically 10% from the measured ones, and within 25% four times in five, though small ones can be far off."}, "notes": ["The gradients are for atoms at rest. Vzz is the tensor's principal value of largest size. A coupling is the size of eQVzz/h, for the isotope's tabulated quadrupole moment Q (Stone, IAEA, INDC(NDS)-0833, 2021). A site's number counts its element's sites in the structure's order."], "caution": "Some of these results are doubtful; see the notes after them.", "values": {"sites": {"Sc": {"Vzz_1e21_V_per_m2": 2.05, "asymmetry": 0.95, "isotope": "45Sc", "quadrupole_coupling_size_MHz": 10.9, "highest_NQR_line_MHz": 2.11}, "Pd1": {"Vzz_1e21_V_per_m2": 9.09, "asymmetry": 0.42, "isotope": "105Pd", "quadrupole_coupling_size_MHz": 145, "highest_NQR_line_MHz": 42.1}, "Pd2": {"Vzz_1e21_V_per_m2": 8.94, "asymmetry": 0.75, "isotope": "105Pd", "quadrupole_coupling_size_MHz": 143, "highest_NQR_line_MHz": 39.3}, "Ga": {"Vzz_1e21_V_per_m2": -5.03, "asymmetry": 0.53, "Vzz_axis": "along c", "isotope": "69Ga", "quadrupole_coupling_size_MHz": 20.8, "highest_NQR_line_MHz": 10.9}}}, "structure": {"cell": {"a": 9.056, "b": 4.296, "c": 6.369, "beta": 104.82}, "sites": [["Sc", "4i", 0.3669, 0, 0.201], ["Pd", "2a", 0, 0, 0], ["Pd", "4i", 0.3245, 0, 0.7594], ["Ga", "4i", 0.1093, 0, 0.4142]], "relaxed_in": "r²SCAN", "starting_structure": "a calculated one from the Alexandria database"}, "ground_state": {"method": "r²SCAN", "program": "our DFT code", "energy_above_hull_meV_per_atom": 77, "magnetic_order": "none"}, "notes_on_the_results": {"notes": ["By Löwdin's projections, Ga's p orbital along the axis of Vzz holds 0.93 electrons, and the two across it 0.80 each on average. These counts move charge from anions to cations, so they compare only between sites with like neighbours, and to about 0.03 electron. In our tests an imbalance of under 0.2 electron followed the gradient poorly.", "The gradient at Pd1 and Pd2 is what is left of large parts that cancel. In our repeats of gradients over 0.3 × 10²¹ V/m² that passed our other checks, our DFT code's and VASP's sizes differed by over a quarter at 3 of 36 sites of Pd and 12 of 55 of Pt.", "At Sc, Pd1 and Pd2, a coarser mesh of k-points may change the gradient by up to a quarter, or by 0.04 × 10²¹ V/m² where it is small.", "Where the asymmetry is near 1, Vzz's sign and axis say little."]}, "run_times": {"this_property": ["Our DFT code, r²SCAN single point with electric field gradients, 2 runs (7 atoms): 16 s (1,600 k-points) and 26 s (3,520 k-points) on 16 vCPUs (AMD EPYC).", "Our DFT code, r²SCAN single point (7 atoms, 784 k-points): 15 s on 16 vCPUs (AMD EPYC).", "Together these used 15 vCPU-minutes."]}}